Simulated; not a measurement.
{"formula": "AgMnPtO6", "space_group": "C2/c", "property": "plasma frequency and Fermi velocity", "method": {"name": "r²SCAN", "program": "The DFT code and BoltzTraP2 26.3.1", "known_error": "In our tests on 28 metals, its plasma frequencies missed the measured ones by 13% in the median and were mostly too high, most of all in the magnets Fe and FeSn, at 1.7 and 2.6 times the measured."}, "notes": ["BoltzTraP2 interpolated the bands from 3078 irreducible k-points. The sums over the Fermi surface are at 300 K, without spin–orbit coupling. The plasma frequency is Drude's, unscreened. All electrons are taken to have one mean free path λ, which isn't calculated. Correlations that make electrons heavier are left out.", "These are the figures of the magnetic order that is given, and can change much with that order.", "The remaining notes are on the crystal's structure and ground state.", "Without a U, r²SCAN can turn an insulating oxide or halide with moments into a metal.", "r²SCAN can give a metal moments that are too large, or that the real one lacks, and can choose the wrong order."], "caution": "The crystal's structure or ground state is in some doubt; see the notes after the results.", "structure": {"cell": {"a": 5.141, "b": 8.581, "c": 9.105, "beta": 95.93}, "sites": [["Ag", "4a", 0, 0, 0], ["Mn", "4e", 0, 0.336, 0.25], ["Pt", "4e", 0, 0.668, 0.25], ["O", "8f", 0.1135, 0.4941, 0.137], ["O", "8f", 0.1596, 0.1848, 0.1333], ["O", "8f", 0.1768, 0.179, 0.6322]], "relaxed_in": "r²SCAN", "starting_structure": "a calculated one from the Alexandria database"}, "values": {"plasma_frequency_eV": 1.29, "rms_fermi_velocity_1e5_m_per_s": 1.2, "resistivity_times_mean_free_path_1e-16_ohm_m2": 39.2, "lowest_plasma_frequency_eV": 1.17, "highest_plasma_frequency_eV": 1.43, "resistivity_times_mean_free_path_along_best_axis_1e-16_ohm_m2": 31.8, "resistivity_times_mean_free_path_along_worst_axis_1e-16_ohm_m2": 45.7}, "ground_state": {"method": "r²SCAN", "program": "dft", "energy_above_hull_meV_per_atom": 125, "magnetic_order": "antiferromagnetic"}, "notes_on_the_results": {"notes": ["The plasma frequency is 1.43 eV at 4° from [10−1], 1.27 at 24° from the normal to the bc plane and 1.17 along b, with a root mean square of 1.29. On their own k-mesh, these sums have 0.49 states per eV and atom at the Fermi level.", "The resistivity times λ is 31.8 × 10⁻¹⁶ Ω m² at 4° from [10−1], 43.2 at 28° from [101] and 45.7 along b, with a harmonic mean of 39.2.", "The remaining notes are on the crystal's structure and ground state.", "The crystal's relaxation began in space group P-31c with 18 atoms in the primitive cell, and didn't keep that symmetry.", "Against the structure on which the magnetic orders were first compared, the lowest one's relaxation strains the crystal by up to 6.4% and shifts atoms by up to 0.10 Å."]}, "run_times": {"this_property": ["r²SCAN single point with band energies, 27 runs (36 atoms, 300 k-points, spin-polarised): from 95 s (bands at 63 k-points) to 5.8 min (bands at 280 k-points) on 16 vCPUs, summing to 74 min.", "BoltzTraP2, band interpolation and Boltzmann transport, 5 runs (36 atoms): from 4 s (24 bands, 63 irreducible k-points) to 51 s (26 bands, 3,078 irreducible k-points) on 4 vCPUs (Intel Xeon), summing to 73 s.", "Together these used 20 vCPU-hours."]}}